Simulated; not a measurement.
{"formula": "LaCu9Al2", "space_group": "I4_1/amd", "property": "plasma frequency and Fermi velocity", "method": {"name": "r²SCAN", "program": "The DFT code and BoltzTraP2 26.3.1", "known_error": "In our tests on 28 metals, its plasma frequencies missed the measured ones by 13% in the median and were mostly too high, most of all in the magnets Fe and FeSn, at 1.7 and 2.6 times the measured."}, "notes": ["BoltzTraP2 interpolated the bands from 2905 irreducible k-points. The sums over the Fermi surface are at 300 K, without spin–orbit coupling. The plasma frequency is Drude's, unscreened. All electrons are taken to have one mean free path λ, which isn't calculated. Correlations that make electrons heavier are left out."], "structure": {"origin_choice": 2, "cell": {"a": 10.116, "c": 6.624}, "sites": [["La", "4a", 0, 0.75, 0.125], ["Cu", "4b", 0, 0.25, 0.375], ["Cu", "32i", 0.1241, 0.041, 0.1855], ["Al", "8d", 0, 0, 0.5]], "relaxed_in": "r²SCAN", "starting_structure": "a calculated one from the Alexandria database"}, "values": {"plasma_frequency_eV": 4.27, "rms_fermi_velocity_1e5_m_per_s": 4.33, "resistivity_times_mean_free_path_1e-16_ohm_m2": 12.9, "lowest_plasma_frequency_eV": 4.22, "highest_plasma_frequency_eV": 4.36, "resistivity_times_mean_free_path_along_best_axis_1e-16_ohm_m2": 11.8, "resistivity_times_mean_free_path_along_worst_axis_1e-16_ohm_m2": 13.4}, "ground_state": {"method": "r²SCAN", "program": "dft", "energy_above_hull_meV_per_atom": 33, "magnetic_order": "none"}, "notes_on_the_results": {"notes": ["The plasma frequency is 4.22 eV in the ab plane and 4.36 along c, with a root mean square of 4.27. On their own k-mesh, these sums have 0.52 states per eV and atom at the Fermi level.", "The resistivity times λ is 13.4 × 10⁻¹⁶ Ω m² in the ab plane and 11.8 along c, with a harmonic mean of 12.9."]}, "run_times": {"this_property": ["r²SCAN single point with band energies, 21 runs (24 atoms, 160 k-points): from 26 s (bands at 36 k-points) to 2.7 min (bands at 363 k-points) on 16 vCPUs, summing to 32 min.", "BoltzTraP2, band interpolation and Boltzmann transport, 6 runs (24 atoms): from 3 s (11 bands, 36 irreducible k-points) to 64 s (11 bands, 2,905 irreducible k-points) on 4 vCPUs (AMD EPYC), summing to 91 s.", "Together these used 8.7 vCPU-hours."]}}